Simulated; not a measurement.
{"formula": "Sr2LaPuO6", "space_group": "P2_1/c", "property": "refractive index and optical absorption", "method": {"name": "r²SCAN by independent particles, moved to HSE06's gap, without excitons, local fields, phonons or spin–orbit coupling", "program": "dft", "known_error": "We have no test on magnets, and in our tests on 54 other crystals with direct gaps over 1.2 eV, it missed the refractive index measured below the gap by 3% on average."}, "notes": ["Spin–orbit coupling, which is left out, splits a partly filled f shell, and may change the gap and this spectrum markedly.", "The onsets share the error of HSE06's gap. We have no test on such magnets, and in our tests on four magnetic dioxides of actinides HSE06 missed the measured gap by 0.3 eV on average.", "The remaining notes are on the crystal's structure and ground state.", "A partly filled 5f shell has several states in r²SCAN, and a calculation can end in one that is up to 0.1 eV per atom above the lowest, with another gap and another ranking of the magnetic orders.", "r²SCAN puts the filled 5f levels of plutonium too high and the empty ones too low, so the real gap may be much wider than r²SCAN's, as it was by 1.5 to 2 eV in our tests of three dioxides.", "r²SCAN can choose the wrong magnetic order, or give one to a crystal that really has none."], "caution": "Some of these results are doubtful; see the notes after them.", "values": {"refractive_index_at_long_wavelengths": 1.97, "electronic_permittivity": 3.89, "refractive_index_at_589_nm": 2.01, "refractive_index_at_589_nm_by_polarisation": {"nearly perpendicular to the ab plane": 2.0, "along b": 2.02, "at 8° from a": 2.02}, "birefringence_at_long_wavelengths": 0.024, "birefringence_at_589_nm": 0.026, "abbe_number": 32, "onset_of_direct_absorption_at_1_per_μm_eV": 3.97, "onset_above_band_gap_eV": 0.78, "onset_of_direct_absorption_at_10_per_μm_eV": 5.01, "direct_absorption_at_589_nm_per_μm": 0, "efficiency_of_an_ideal_solar_cell_0.5_μm_thick_by_direct_absorption_percent": 0.5}, "structure": {"cell": {"a": 6.023, "b": 6.216, "c": 10.526, "beta": 124.82}, "sites": [["Sr", "4e", 0.2613, 0.0485, 0.7469], ["La", "2a", 0, 0, 0], ["Pu", "2d", 0.5, 0, 0.5], ["O", "4e", 0.1532, 0.0525, 0.2665], ["O", "4e", 0.2683, 0.6864, 0.0546], ["O", "4e", 0.3837, 0.2171, 0.0678]], "relaxed_in": "r²SCAN", "starting_structure": "a calculated one from the Alexandria database"}, "ground_state": {"method": "r²SCAN", "program": "dft", "energy_above_hull_meV_per_atom": 5, "magnetic_order": "antiferromagnetic"}, "notes_on_the_results": {"notes": ["Every transition is moved up by 1.80 eV, which makes the least direct gap 3.19 eV, as in HSE06. That is also its band gap.", "The transition across r²SCAN's least direct gap is forbidden or nearly so: its Kane energy 2|p|²/m is under 0.01 eV. No transition at that point up to 3.0 eV higher has a mean Kane energy of 1 eV.", "Direct absorption that is under 1 per μm, but can still matter in a thick piece, begins at the least direct gap of 3.19 eV.", "Some polarisation reaches 1 per μm at 3.33 eV, and each has done so by 3.92 eV. But they don't all reach it at once until 4.76 eV.", "Up to 10 eV, the mean ε₂, smoothed by 0.1 eV, has peaks of 1.8 at 5.5 eV, 4.8 at 6.9 eV and 5.0 at 8.8 eV.", "Sunlight (AM1.5G) offers 1.1 mA/cm² above the band gap of 3.19 eV, of which a film 500 nm thick on a mirror, with no reflection at its front, absorbs 0.2. With only the radiative loss of a perfect absorber with that gap, a film's efficiency would be 0.5%. That is as uncertain as the absorption near the edge.", "The shift exceeds the gap that it corrects, so the strength of the absorption near the edge is uncertain. Where that absorption is strong, the index is uncertain too, even at long wavelengths. In a magnet one shift for all transitions is crude, and those within an ion's own shell, which colour many such crystals, are missing. With Pu, spin–orbit coupling could lower the edge by anything from almost nothing to about 1.2 eV, and no value from this spectrum is corrected for that. If p, d or f levels of Pu form a band edge, spin–orbit coupling mixes them, which can brighten a weak or forbidden transition, though not one that parity forbids, and can shrink the spread between polarisations. r²SCAN misplaces the f levels of La and Pu, so the transitions from or to them are unreliable.", "The remaining notes are on the crystal's structure and ground state.", "The ground state's moments on plutonium are the spins alone, without the orbital moments that spin–orbit coupling brings. The real moments on plutonium, and their order, may be quite different, or they may vanish."]}, "run_times": {"this_property": ["HSE06 single point with band energies (40 atoms, 12 k-points, bands at 6 k-points, spin-polarised): 33 min on 32 vCPUs (Intel Xeon).", "PBEsol+U single point, 2 runs (40 atoms, 9 k-points, spin-polarised): 34 s to 7.6 min each on 4 vCPUs (Intel Xeon).", "PBEsol+U search for the lowest filling of the orbitals (40 atoms, 9 k-points, spin-polarised, light settings): 14 min on 4 vCPUs (Intel Xeon).", "HSE06 single point with band energies, with its SCF unconverged, 2 runs (40 atoms, 12 k-points, bands at 6 k-points, spin-polarised): 11 to 14 min each on 32 vCPUs (Intel Xeon).", "r²SCAN single point with independent-particle optics (40 atoms, 54 k-points, 268 empty bands, k·p interpolation between the k-points, spin-polarised): 52 min on 32 vCPUs (Intel Xeon).", "r²SCAN single point with independent-particle optics (40 atoms, 54 k-points, 1 k-point for the optics, 189 empty bands, spin-polarised): 3.9 min on 16 vCPUs (Intel Xeon).", "Together these used 61 vCPU-hours."]}}